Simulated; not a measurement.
{"material": "amorphous Si₇₄C₁₃N₁₃ at 2.398 g/cm³", "family": "covalent amorphous films", "design": {"base": "Si", "second": "N", "second_percent": 13, "third": "C", "third_percent": 13, "fourth": null, "fourth_percent": 0, "packing": 96}, "nominal_atomic_percent": {"C": 13.0, "N": 13.0, "Si": 74.0}, "method": "One cell of this glass, which learned potentials quenched from the melt and DFT then relaxed. One cell's values scatter about the glass's. Springs hindered gas molecules from forming while it was hot, and where there is Si they also hinder any O from bonding to C or H. The density is an input. So fast a quench leaves far more dangling bonds than a real film has, and the composition may really crystallise or unmix. VASP then calculated the cells in r²SCAN+rVV10 at one k-point, without spin. A cell counts as relaxed if no force is over 0.15 eV/Å. A learned potential proposes how the ions follow a strain or a field, and directions in which it slides are pinned. That can leave one cell's modulus a fifth too high. The moduli are Voigt's averages, an upper bound. Neighbours are counted within 0.4 Å of the sum of their covalent radii but not across four-membered rings, and their means are over the atoms other than hydrogen. The mean bond length averages each kind of bond's median, and leaves out bonds to hydrogen. The formation energy is from the elements' crystals and molecules, whose runs had their own cutoff and k-meshes, with no correction. The electrons' responses are plain r²SCAN's. The spectrum is of independent electrons on a finer mesh, with the empty bands raised by HSE06's shift. The index is at 633 nm, from ε∞ in a finite field, with that spectrum's dispersion. A defect's absorption can pull a cell's index below √ε∞.", "check_against_measurements": {"summary": "Against measurements on deposited films, at their measured densities, this method's mean error, and its root-mean-square error in a change, were: Young's modulus 15% high and 31% (9 cases, and 4 with no value); index 31% high and 76% (10 cases, and 7 with no value); dielectric constant κ 4% low and 23% (13 cases, and 1 with no value). Over amorphous materials of all sorts, they were 1% high and 2% for 50 bond lengths, and 1% high and 13% for 53 coordination numbers. The index did no better than predicting no change. No formation energy or thermal conductivity was compared.", "properties": {"Young's modulus": {"bar": "missed, with an error in a change of 31%, against a bar of 22% and 143% for predicting no change", "least_change_taken_as_resolved": "37%"}, "dielectric constant κ": {"bar": "missed, with an error in a change of 23%, against a bar of 15% and 40% for predicting no change", "least_change_taken_as_resolved": "27%"}, "mean bond length": {"bar": "missed, with an error in a change of 2.7% among films, against a bar of 2% and 22% for predicting no change", "least_change_taken_as_resolved": "4%"}, "mean coordination number": {"bar": "missed, with an error in a change of 13% (15% among films), against a bar of 10% and 69% for predicting no change", "least_change_taken_as_resolved": "17%"}}, "failed": {"refractive index": "an error in a change of 76%, against a bar of 3.5% and 18% for predicting no change"}}, "atoms_in_the_cell": {"C": 13, "N": 12, "Si": 72}, "density_g_per_cm3": 2.398, "youngs_modulus_gpa": 131.937, "mean_coordination": 3.794, "mean_bond_length_angstrom": 2.147, "formation_energy_ev_per_atom": 0.015, "pressure_gpa": -5.32, "bulk_modulus_gpa": 73.272, "shear_modulus_gpa": 54.979, "failures": [], "structure_from_the_learned_potential": {"cubic_cell_side_angstrom": 11.756, "positions_angstrom": {"C": [[3.985, 1.575, 9.697], [2.597, 2.748, 4.042], [4.903, 10.682, 11.032], [2.108, 11.474, 3.505], [1.046, 0.781, 10.806], [6.199, 11.206, 8.637], [0.296, 1.615, 1.976], [1.801, 0.781, 6.385], [3.728, 9.254, 5.02], [3.42, 1.283, 1.116], [8.231, 10.634, 11.079], [5.01, 10.808, 2.586], [6.622, 2.477, 8.212]], "N": [[4.426, 0.553, 5.018], [1.802, 8.569, 2.889], [2.052, 3.274, 10.996], [3.948, 2.617, 6.883], [10.944, 3.273, 10.311], [0.083, 10.559, 1.474], [3.479, 4.455, 8.846], [6.186, 2.901, 5.257], [2.685, 10.208, 0.921], [5.364, 5.083, 6.907], [6.604, 1.296, 11.074], [1.445, 2.616, 8.505]], "Si": [[2.473, 5.944, 5.78], [2.874, 4.746, 10.487], [6.601, 11.376, 10.567], [5.703, 2.364, 9.972], [0.523, 8.914, 10.41], [6.001, 4.211, 4.042], [0.77, 2.288, 6.954], [2.008, 1.446, 2.638], [3.855, 10.968, 4.057], [0.886, 6.367, 9.753], [6.943, 0.714, 7.388], [6.806, 1.728, 1.073], [1.594, 10.198, 2.267], [0.726, 2.551, 10.101], [11.237, 7.139, 1.81], [7.636, 6.818, 0.772], [1.775, 7.277, 1.618], [11.036, 6.857, 7.805], [8.833, 6.47, 6.78], [5.445, 7.53, 9.169], [8.783, 2.972, 1.448], [0.705, 7.538, 5.986], [10.571, 1.985, 2.945], [2.745, 1.651, 11.189], [3.237, 1.689, 5.575], [11.014, 9.21, 0.731], [4.043, 5.753, 7.858], [8.812, 9.663, 9.529], [3.877, 3.901, 3.113], [5.573, 3.335, 6.843], [8.517, 5.409, 8.915], [9.364, 2.557, 10.784], [6.098, 1.111, 5.077], [10.673, 5.002, 10.102], [8.018, 9.98, 2.811], [2.949, 7.866, 3.972], [2.129, 9.466, 6.135], [9.669, 0.214, 11.012], [6.606, 0.105, 2.859], [1.36, 3.811, 5.124], [3.722, 6.212, 2.391], [5.073, 5.927, 5.37], [9.886, 6.359, 0.042], [1.044, 11.343, 5.1], [10.164, 2.666, 6.874], [9.354, 5.586, 4.544], [10.386, 11.578, 4.766], [6.839, 9.388, 8.283], [5.873, 9.107, 2.838], [4.65, 8.763, 10.989], [10.219, 7.848, 9.873], [9.343, 0.51, 6.816], [10.284, 11.344, 8.771], [9.353, 9.404, 4.616], [4.084, 11.214, 0.954], [5.378, 7.534, 1.202], [5.469, 8.33, 5.061], [8.633, 9.367, 0.665], [8.393, 3.143, 8.605], [11.716, 0.386, 0.635], [6.749, 5.969, 10.454], [3.184, 2.782, 8.441], [4.703, 2.718, 1.336], [7.648, 8.568, 6.208], [7.895, 4.979, 2.641], [0.758, 11.153, 9.481], [10.738, 7.471, 4.161], [4.353, 11.507, 9.232], [2.472, 8.764, 11.708], [10.719, 3.648, 4.727], [5.148, 4.305, 11.259], [2.356, 11.172, 7.752]]}}, "structure_relaxed_by_dft": {"cubic_cell_side_angstrom": 11.756, "positions_angstrom": {"C": [[3.994, 1.567, 9.703], [2.609, 2.759, 4.041], [4.889, 10.673, 11.027], [2.101, 11.487, 3.503], [1.04, 0.761, 10.8], [6.202, 11.205, 8.636], [0.299, 1.627, 1.948], [1.805, 0.795, 6.395], [3.735, 9.277, 5.022], [3.426, 1.286, 1.121], [8.229, 10.629, 11.085], [5.027, 10.808, 2.571], [6.64, 2.464, 8.224]], "N": [[4.43, 0.571, 4.993], [1.784, 8.6, 2.907], [2.041, 3.265, 11.013], [3.966, 2.609, 6.902], [10.944, 3.247, 10.336], [0.055, 10.535, 1.474], [3.519, 4.43, 8.899], [6.194, 2.897, 5.268], [2.66, 10.225, 0.925], [5.379, 5.079, 6.936], [6.596, 1.294, 11.1], [1.449, 2.63, 8.517]], "Si": [[2.509, 5.908, 5.834], [2.845, 4.742, 10.511], [6.598, 11.372, 10.578], [5.709, 2.356, 9.97], [0.524, 8.872, 10.379], [6.004, 4.218, 4.073], [0.784, 2.307, 6.964], [2.019, 1.451, 2.626], [3.854, 10.983, 4.032], [0.782, 6.356, 9.557], [6.963, 0.701, 7.38], [6.803, 1.753, 1.096], [1.575, 10.219, 2.274], [0.729, 2.53, 10.112], [11.241, 7.113, 1.826], [7.655, 6.935, 0.701], [1.764, 7.296, 1.636], [11.045, 7.03, 7.688], [8.86, 6.462, 6.781], [5.4, 7.536, 9.153], [8.778, 2.997, 1.466], [0.744, 7.572, 5.893], [10.577, 1.982, 2.949], [2.748, 1.637, 11.191], [3.247, 1.709, 5.576], [10.995, 9.182, 0.731], [4.066, 5.734, 7.905], [8.804, 9.636, 9.53], [3.891, 3.894, 3.126], [5.593, 3.326, 6.864], [8.554, 5.434, 8.931], [9.363, 2.521, 10.782], [6.105, 1.112, 5.085], [10.665, 4.978, 10.174], [8.036, 9.971, 2.787], [2.957, 7.903, 3.956], [2.127, 9.494, 6.122], [9.675, 0.196, 11.001], [6.629, 0.112, 2.849], [1.363, 3.821, 5.134], [3.673, 6.211, 2.422], [5.069, 5.914, 5.392], [9.882, 6.3, 0.124], [1.043, 11.359, 5.097], [10.16, 2.636, 6.893], [9.36, 5.559, 4.555], [10.37, 11.589, 4.759], [6.83, 9.381, 8.273], [5.884, 9.097, 2.814], [4.618, 8.749, 11.0], [10.173, 7.774, 9.878], [9.345, 0.479, 6.836], [10.292, 11.309, 8.776], [9.363, 9.397, 4.597], [4.081, 11.217, 0.958], [5.338, 7.492, 1.218], [5.466, 8.321, 5.044], [8.61, 9.329, 0.645], [8.397, 3.158, 8.614], [11.71, 0.377, 0.627], [6.773, 6.03, 10.423], [3.196, 2.766, 8.458], [4.699, 2.751, 1.314], [7.658, 8.57, 6.191], [7.881, 5.017, 2.666], [0.762, 11.129, 9.468], [10.741, 7.461, 4.146], [4.359, 11.504, 9.226], [2.442, 8.774, 11.715], [10.73, 3.638, 4.738], [5.151, 4.325, 11.217], [2.365, 11.184, 7.759]]}}, "run_times": ["melt and quenches on learned NEPs in LAMMPS, and an anneal on PET-MAD-S 1.6, 6 runs (97 to 103 atoms): 2,041 to 3,429 s each on 4 vCPUs (AMD EPYC, Intel Xeon).", "r²SCAN+rVV10 relaxation in VASP, 6 runs (97 to 103 atoms): 375 to 1,212 s each on 16 vCPUs (AMD EPYC, Intel Xeon).", "r²SCAN response to a field in VASP, with no result, 3 runs: 51 to 83 s each on 16 vCPUs (AMD EPYC).", "r²SCAN+rVV10 elastic constants in VASP, 6 runs (97 to 103 atoms): 799 to 1,373 s each on 16 vCPUs (AMD EPYC).", "HSE06 levels in VASP, 4 runs (97 to 103 atoms): 86 to 157 s each on 16 vCPUs (AMD EPYC).", "r²SCAN optical spectrum in VASP, 4 runs (97 to 103 atoms): 417 to 674 s each on 16 vCPUs (AMD EPYC).", "r²SCAN response to a field in VASP (103 atoms): 3,494 s on 16 vCPUs (AMD EPYC).", "a step, with no result: 9,204 s on 16 vCPUs (AMD EPYC).", "r²SCAN+rVV10 force constants in VASP (103 atoms): 518 s on 16 vCPUs (Intel Xeon)."]}